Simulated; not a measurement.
{"material": "amorphous In₈₅W₁₀Al₅ oxide", "family": "amorphous oxide semiconductors", "design": {"base": "In", "second": "W", "second_percent": 10, "third": "Al", "third_percent": 5, "fourth": null, "fourth_percent": 0}, "nominal_atomic_percent": {"Al": 1.89, "In": 32.08, "O": 62.26, "W": 3.77}, "method": "One cell of this glass, which learned potentials quenched from the melt and DFT then relaxed. One cell's values scatter about the glass's. Springs kept the hot anions from pairing. So fast a quench leaves more disorder than a real glass has, and the composition may really crystallise or unmix. VASP then calculated the cells in r²SCAN+rVV10 at one k-point, without spin. A cell counts as relaxed if no force is over 0.15 eV/Å. A learned potential proposes how the ions follow a strain or a field, and directions in which it slides are pinned. That can leave one cell's modulus a fifth too high. The moduli are Voigt's averages, an upper bound. Neighbours are counted within 1.32 times the cation's usual distance to its three nearest anions, and their means are over the cations. The mean bond length averages each kind of bond's median. The formation energy is from the elements' crystals and molecules, whose runs had their own cutoff and k-meshes, with no correction. The electrons' responses are plain r²SCAN's. ε∞ is from our DFT code, by perturbation theory on a 3×3×3 mesh, with the cells as VASP had relaxed them. The ions' part of κ is VASP's, with Born charges from a finite field at one k-point. The spectrum is VASP's, of independent electrons on a 3×3×3 mesh, with the empty bands raised by HSE06's shift. Tauc's line is fitted where α is 30,000 to 200,000 per cm, and no gap is given where it ends well below the cells' lowest transitions. The index is at 633 nm, from our DFT code's ε∞, with that spectrum's dispersion.", "check_against_measurements": {"summary": "Against measurements on dense films and bulk glasses of oxides and oxynitrides, this method's mean error, and its root-mean-square error in a change, were: density 1% low and 5% (45 cases); Young's modulus 18% low and 21% (29 cases); index 1% high and 3% (34 cases); dielectric constant κ 3% low and 37% (76 cases); Tauc gap 13% low and 23% (31 cases, and 1 with no value). Over amorphous materials of all sorts, they were 1% high and 2% for 50 bond lengths, and 1% high and 13% for 53 coordination numbers. No formation energy or thermal conductivity was compared. Those cases had ε∞ from VASP's finite field at one k-point, so the index and κ with our DFT code's ε∞ haven't been compared with measurements.", "properties": {"density": {"bar": "met", "least_change_taken_as_resolved": "12%"}, "Young's modulus": {"bar": "missed, with an error in a change of 21% (23% among films), against a bar of 11% and 64% for predicting no change", "least_change_taken_as_resolved": "26%"}, "refractive index": {"bar": "missed, with an error in a change of 4.1% among films, against a bar of 3.5% and 19% for predicting no change", "least_change_taken_as_resolved": "7%"}, "dielectric constant κ": {"bar": "missed, with an error in a change of 37% (45% among films), against a bar of 15% and 90% for predicting no change", "least_change_taken_as_resolved": "57%"}, "mean bond length": {"bar": "missed, with an error in a change of 2.7% among films, against a bar of 2% and 22% for predicting no change", "least_change_taken_as_resolved": "4%"}, "mean coordination number": {"bar": "missed, with an error in a change of 13% (15% among films), against a bar of 10% and 69% for predicting no change", "least_change_taken_as_resolved": "17%"}}}, "atoms_in_the_cell": {"Al": 2, "In": 32, "O": 60, "W": 3}, "density_g_per_cm3": 6.715, "youngs_modulus_gpa": 95.737, "mean_coordination": 5.486, "mean_bond_length_angstrom": 2.113, "formation_energy_ev_per_atom": -1.897, "static_dielectric_constant": 16.69, "refractive_index": 2.16, "tauc_gap_ev": 2.724, "bulk_modulus_gpa": 102.222, "shear_modulus_gpa": 35.619, "electronic_dielectric_constant": 4.405, "hse06_gap_between_levels_at_gamma_ev": 2.627, "failures": [], "structure_from_the_learned_potential": {"cubic_cell_side_angstrom": 10.926, "positions_angstrom": {"Al": [[9.998, 9.192, 6.943], [10.143, 10.691, 4.579]], "In": [[6.218, 0.306, 9.609], [7.542, 6.19, 0.109], [5.513, 8.627, 4.883], [9.153, 0.959, 1.613], [9.243, 9.082, 10.469], [6.636, 2.86, 4.186], [8.54, 8.564, 2.886], [0.868, 4.208, 7.581], [4.029, 6.505, 0.314], [0.95, 0.908, 6.781], [9.399, 1.438, 9.502], [6.258, 5.976, 3.248], [2.878, 6.096, 4.594], [1.332, 0.566, 1.92], [3.534, 3.719, 2.207], [0.697, 7.204, 2.038], [1.931, 1.82, 10.103], [7.048, 0.105, 6.458], [5.866, 5.33, 6.481], [4.186, 1.037, 4.06], [2.649, 6.773, 8.053], [0.428, 5.252, 10.557], [1.282, 9.716, 9.933], [6.74, 3.008, 0.934], [3.905, 2.263, 6.799], [0.966, 2.966, 4.116], [9.325, 6.349, 8.16], [9.319, 2.845, 6.035], [3.652, 10.054, 7.525], [9.357, 6.048, 5.005], [9.461, 3.905, 2.18], [2.071, 9.435, 4.625]], "O": [[7.534, 4.995, 1.859], [7.473, 2.085, 5.866], [4.92, 6.375, 4.891], [3.615, 5.371, 9.458], [1.988, 6.281, 0.612], [10.841, 2.161, 2.251], [7.221, 6.269, 7.694], [2.641, 0.062, 0.394], [8.311, 10.897, 10.906], [10.096, 7.375, 3.565], [9.216, 5.618, 10.03], [0.459, 9.868, 6.0], [7.97, 8.159, 9.046], [0.606, 10.316, 3.438], [2.304, 5.532, 6.485], [10.327, 2.033, 7.721], [0.131, 0.695, 10.733], [2.095, 4.596, 3.439], [7.993, 2.407, 2.678], [4.678, 2.908, 5.028], [1.738, 2.854, 6.227], [10.366, 9.466, 8.669], [0.66, 6.105, 8.623], [7.236, 4.833, 4.863], [3.35, 3.264, 0.169], [4.55, 5.604, 2.119], [0.172, 8.732, 0.545], [3.604, 8.704, 5.828], [5.285, 8.586, 2.484], [5.693, 2.237, 10.135], [3.51, 8.545, 0.391], [9.73, 7.508, 6.521], [7.822, 0.581, 8.378], [10.604, 1.444, 5.027], [4.817, 6.933, 7.692], [2.538, 8.671, 8.642], [2.546, 1.955, 3.036], [0.731, 3.461, 9.581], [5.845, 4.617, 10.679], [5.234, 3.88, 7.837], [3.267, 2.667, 8.704], [2.902, 0.451, 5.754], [8.95, 10.54, 3.202], [1.999, 0.323, 8.505], [8.73, 2.693, 0.21], [5.843, 7.145, 10.238], [10.007, 4.112, 4.262], [5.5, 10.759, 0.697], [10.583, 5.423, 1.522], [2.117, 7.662, 3.518], [5.793, 10.738, 4.675], [5.321, 2.603, 2.475], [8.953, 10.204, 5.896], [7.255, 7.583, 4.151], [6.464, 8.892, 6.82], [9.819, 4.744, 6.792], [5.11, 0.646, 7.558], [5.301, 9.398, 9.065], [3.349, 10.351, 2.914], [8.191, 7.977, 0.984]], "W": [[4.316, 9.693, 1.471], [4.564, 3.756, 9.603], [6.224, 7.899, 8.441]]}}, "structure_relaxed_by_dft": {"cubic_cell_side_angstrom": 10.902, "positions_angstrom": {"Al": [[9.975, 9.178, 6.928], [10.11, 10.666, 4.565]], "In": [[6.258, 0.291, 9.612], [7.527, 6.159, 0.107], [5.501, 8.61, 4.876], [9.122, 0.96, 1.61], [9.226, 9.066, 10.445], [6.616, 2.865, 4.172], [8.526, 8.549, 2.876], [0.872, 4.17, 7.58], [4.013, 6.494, 0.319], [0.957, 0.9, 6.757], [9.405, 1.475, 9.482], [6.241, 5.987, 3.234], [2.866, 6.09, 4.591], [1.316, 0.561, 1.914], [3.495, 3.724, 2.194], [0.7, 7.179, 2.047], [1.939, 1.813, 10.079], [7.027, 0.118, 6.447], [5.848, 5.311, 6.458], [4.187, 1.06, 4.013], [2.649, 6.745, 8.037], [0.415, 5.228, 10.553], [1.299, 9.684, 9.916], [6.705, 2.993, 0.939], [3.895, 2.25, 6.773], [0.951, 2.967, 4.107], [9.314, 6.329, 8.143], [9.292, 2.848, 6.018], [3.673, 10.023, 7.514], [9.306, 6.041, 4.995], [9.423, 3.9, 2.181], [2.076, 9.426, 4.617]], "O": [[7.502, 4.976, 1.865], [7.449, 2.082, 5.847], [4.909, 6.365, 4.873], [3.634, 5.369, 9.441], [1.993, 6.209, 0.653], [10.813, 2.172, 2.236], [7.207, 6.239, 7.682], [2.655, 0.06, 0.402], [8.271, 10.868, 10.886], [10.076, 7.361, 3.567], [9.197, 5.59, 10.008], [0.453, 9.848, 5.975], [7.978, 8.132, 9.008], [0.592, 10.279, 3.422], [2.316, 5.493, 6.476], [10.323, 2.037, 7.693], [0.131, 0.677, 10.726], [2.068, 4.603, 3.432], [7.965, 2.391, 2.682], [4.664, 2.944, 5.012], [1.738, 2.843, 6.195], [10.356, 9.457, 8.651], [0.674, 6.072, 8.622], [7.228, 4.83, 4.846], [3.342, 3.248, 0.161], [4.549, 5.578, 2.11], [0.178, 8.69, 0.541], [3.596, 8.67, 5.824], [5.257, 8.535, 2.49], [5.663, 2.214, 10.116], [3.472, 8.528, 0.376], [9.711, 7.496, 6.505], [7.838, 0.611, 8.352], [10.569, 1.442, 5.007], [4.816, 6.916, 7.665], [2.532, 8.646, 8.611], [2.527, 1.957, 3.021], [0.687, 3.423, 9.59], [5.858, 4.613, 10.633], [5.246, 3.846, 7.817], [3.222, 2.711, 8.656], [2.903, 0.442, 5.717], [8.921, 10.521, 3.191], [2.014, 0.327, 8.486], [8.69, 2.692, 0.203], [5.83, 7.152, 10.222], [9.973, 4.114, 4.253], [5.495, 10.737, 0.717], [10.519, 5.434, 1.526], [2.122, 7.657, 3.51], [5.783, 10.726, 4.643], [5.282, 2.58, 2.471], [8.925, 10.183, 5.881], [7.259, 7.567, 4.16], [6.447, 8.886, 6.802], [9.805, 4.736, 6.786], [5.113, 0.657, 7.535], [5.294, 9.388, 9.051], [3.335, 10.327, 2.906], [8.155, 7.956, 0.978]], "W": [[4.297, 9.663, 1.465], [4.564, 3.74, 9.574], [6.215, 7.876, 8.427]]}}, "run_times": ["r²SCAN response to a field in our DFT code, 4 runs (97 to 101 atoms): 30 to 32 s each on one H100."]}